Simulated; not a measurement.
{"series": "A molecule breaks one of a surface atom's bonds (the proton's relay: H₂O; the surface: Ge(100)-(2×1), with one H on each dimer atom; the site: 1; the bond: to *Ge (a back bond); the atom's end groups: H; the atom's bonds to the solid: 3)", "what_changes": "the etchant", "about": "These values are gathered from the members' own records, and the series may have further members that aren't given here. A pair of members is compared in the methods that have both. The methods disagree on it if two put it in opposite orders, each by more than any stated margin, and it's otherwise too close to tell if one is within that margin. Signs are counted likewise. A percentage is null where the mean size is within the margin. Agreement between methods doesn't show that they're right.", "quantities": [{"quantity": "the barrier from the lowest earlier minimum on the surface to the saddle, in eV", "methods_and_checks": ["Plane-wave PAW DFT on slabs in VASP 6.6.1, with no zero-point terms. A learned potential proposed the structures, r²SCAN+rVV10 converged them, and any other method is a single point on those. Where 17 saddles from the same search were set against experiments, mostly for small molecules on silicon and metals, r²SCAN+rVV10's energy from the gas was off by 0.38 eV on average (70% of their mean size), and too low in 16. Against seven measured activation energies of eliminations from silanes, halodisilanes and germanes in the gas, r²SCAN+rVV10 with zero-point terms was off by 0.18 eV on average (8%), and missed our mark on the changes between like reactions (0.28 eV off, or about 100% of their mean size). On those molecules ωB97M-V (7%) and CCSD(T) (5%) met our marks. The highest step of one atom's removal didn't predict the measured activation energies of eight whole etches of Si and SiO₂, and missed our mark. Three of those, all by halogens or their atoms, had a stage for which no path to a stable product was found, and the other five were off by 0.8 eV on average (about 80%). These checks, and any counts of repeated searches, are from calculations in our DFT code, another code. The quickest 26 of 28 steps that were searched afresh in both codes had the same sort of outcome, though in one a search found only a part of the path. Their r²SCAN+rVV10 barriers and other energies differed by a mean 0.018 eV (under 2%), and by at most 0.05 eV but for two reaction energies (0.13 and 0.28 eV), whose searches probably found different products. The other 2 weren't compared. RPBE has no dispersion term, so can put a state that dispersion binds, as it does a large adsorbed molecule, far too high. The methods' agreement is therefore also counted without it. A value “on a cluster” is a hybrid's on the slab, corrected to the named method on a cluster that is cut from it, and so isn't independent of that hybrid's."], "members": [{"member": "HF", "r²SCAN+rVV10": 1.82, "HSE06-D3(BJ)": 1.95, "rev-vdW-DF2": 1.64, "RPBE": 1.67, "ωB97M-V on a cluster": 2.02}, {"member": "H₂O", "r²SCAN+rVV10": 1.9, "HSE06-D3(BJ)": 2.07, "rev-vdW-DF2": 1.77, "RPBE": 1.98, "ωB97M-V on a cluster": 2.21}], "agreement": {"margin": 0.03, "all methods but RPBE and ωB97M-V on a cluster": {"on_each_member's_sign": {"agree": 2, "disagree": 0}, "on_each_pair's_order": {"agree": 1, "disagree": 0}}, "all methods": {"on_each_member's_sign": {"agree": 2, "disagree": 0}, "on_each_pair's_order": {"agree": 1, "disagree": 0}}, "HSE06-D3(BJ) against r²SCAN+rVV10": {"on_each_member's_sign": {"agree": 2, "disagree": 0}, "on_each_pair's_order": {"agree": 1, "disagree": 0}, "mean_difference": 0.15, "mean_absolute_difference_as_percent_of_the_mean_size": 8.1, "mean_absolute_difference_in_changes_between_members_as_percent_of_their_mean_size": 50.0}, "rev-vdW-DF2 against r²SCAN+rVV10": {"on_each_member's_sign": {"agree": 2, "disagree": 0}, "on_each_pair's_order": {"agree": 1, "disagree": 0}, "mean_difference": -0.155, "mean_absolute_difference_as_percent_of_the_mean_size": 8.3, "mean_absolute_difference_in_changes_between_members_as_percent_of_their_mean_size": 62.5}, "RPBE against r²SCAN+rVV10": {"on_each_member's_sign": {"agree": 2, "disagree": 0}, "on_each_pair's_order": {"agree": 1, "disagree": 0}, "mean_difference": -0.035, "mean_absolute_difference_as_percent_of_the_mean_size": 6.2, "mean_absolute_difference_in_changes_between_members_as_percent_of_their_mean_size": 287.5}, "ωB97M-V on a cluster against r²SCAN+rVV10": {"on_each_member's_sign": {"agree": 2, "disagree": 0}, "on_each_pair's_order": {"agree": 1, "disagree": 0}, "mean_difference": 0.255, "mean_absolute_difference_as_percent_of_the_mean_size": 13.7, "mean_absolute_difference_in_changes_between_members_as_percent_of_their_mean_size": 137.5}}}, {"quantity": "the largest rise on the whole way from the reactants to the products, any desorption included, in eV", "methods_and_checks": ["Plane-wave PAW DFT on slabs in VASP 6.6.1, with no zero-point terms. A learned potential proposed the structures, r²SCAN+rVV10 converged them, and any other method is a single point on those. Where 17 saddles from the same search were set against experiments, mostly for small molecules on silicon and metals, r²SCAN+rVV10's energy from the gas was off by 0.38 eV on average (70% of their mean size), and too low in 16. Against seven measured activation energies of eliminations from silanes, halodisilanes and germanes in the gas, r²SCAN+rVV10 with zero-point terms was off by 0.18 eV on average (8%), and missed our mark on the changes between like reactions (0.28 eV off, or about 100% of their mean size). On those molecules ωB97M-V (7%) and CCSD(T) (5%) met our marks. The highest step of one atom's removal didn't predict the measured activation energies of eight whole etches of Si and SiO₂, and missed our mark. Three of those, all by halogens or their atoms, had a stage for which no path to a stable product was found, and the other five were off by 0.8 eV on average (about 80%). These checks, and any counts of repeated searches, are from calculations in our DFT code, another code. The quickest 26 of 28 steps that were searched afresh in both codes had the same sort of outcome, though in one a search found only a part of the path. Their r²SCAN+rVV10 barriers and other energies differed by a mean 0.018 eV (under 2%), and by at most 0.05 eV but for two reaction energies (0.13 and 0.28 eV), whose searches probably found different products. The other 2 weren't compared. RPBE has no dispersion term, so can put a state that dispersion binds, as it does a large adsorbed molecule, far too high. The methods' agreement is therefore also counted without it. A value “on a cluster” is a hybrid's on the slab, corrected to the named method on a cluster that is cut from it, and so isn't independent of that hybrid's."], "members": [{"member": "HF", "r²SCAN+rVV10": 1.82, "HSE06-D3(BJ)": 1.95, "rev-vdW-DF2": 1.64, "RPBE": 1.67, "ωB97M-V on a cluster": 2.02}, {"member": "H₂O", "r²SCAN+rVV10": 1.9, "HSE06-D3(BJ)": 2.07, "rev-vdW-DF2": 1.77, "RPBE": 2.07, "ωB97M-V on a cluster": 2.21}], "agreement": {"margin": 0.03, "all methods but RPBE and ωB97M-V on a cluster": {"on_each_member's_sign": {"agree": 2, "disagree": 0}, "on_each_pair's_order": {"agree": 1, "disagree": 0}}, "all methods": {"on_each_member's_sign": {"agree": 2, "disagree": 0}, "on_each_pair's_order": {"agree": 1, "disagree": 0}}, "HSE06-D3(BJ) against r²SCAN+rVV10": {"on_each_member's_sign": {"agree": 2, "disagree": 0}, "on_each_pair's_order": {"agree": 1, "disagree": 0}, "mean_difference": 0.15, "mean_absolute_difference_as_percent_of_the_mean_size": 8.1, "mean_absolute_difference_in_changes_between_members_as_percent_of_their_mean_size": 50.0}, "rev-vdW-DF2 against r²SCAN+rVV10": {"on_each_member's_sign": {"agree": 2, "disagree": 0}, "on_each_pair's_order": {"agree": 1, "disagree": 0}, "mean_difference": -0.155, "mean_absolute_difference_as_percent_of_the_mean_size": 8.3, "mean_absolute_difference_in_changes_between_members_as_percent_of_their_mean_size": 62.5}, "RPBE against r²SCAN+rVV10": {"on_each_member's_sign": {"agree": 2, "disagree": 0}, "on_each_pair's_order": {"agree": 1, "disagree": 0}, "mean_difference": 0.01, "mean_absolute_difference_as_percent_of_the_mean_size": 8.6, "mean_absolute_difference_in_changes_between_members_as_percent_of_their_mean_size": 400.0}, "ωB97M-V on a cluster against r²SCAN+rVV10": {"on_each_member's_sign": {"agree": 2, "disagree": 0}, "on_each_pair's_order": {"agree": 1, "disagree": 0}, "mean_difference": 0.255, "mean_absolute_difference_as_percent_of_the_mean_size": 13.7, "mean_absolute_difference_in_changes_between_members_as_percent_of_their_mean_size": 137.5}}}, {"quantity": "the saddle's energy from the gas, in eV", "methods_and_checks": ["Plane-wave PAW DFT on slabs in VASP 6.6.1, with no zero-point terms. A learned potential proposed the structures, r²SCAN+rVV10 converged them, and any other method is a single point on those. Where 17 saddles from the same search were set against experiments, mostly for small molecules on silicon and metals, r²SCAN+rVV10's energy from the gas was off by 0.38 eV on average (70% of their mean size), and too low in 16. Against seven measured activation energies of eliminations from silanes, halodisilanes and germanes in the gas, r²SCAN+rVV10 with zero-point terms was off by 0.18 eV on average (8%), and missed our mark on the changes between like reactions (0.28 eV off, or about 100% of their mean size). On those molecules ωB97M-V (7%) and CCSD(T) (5%) met our marks. The highest step of one atom's removal didn't predict the measured activation energies of eight whole etches of Si and SiO₂, and missed our mark. Three of those, all by halogens or their atoms, had a stage for which no path to a stable product was found, and the other five were off by 0.8 eV on average (about 80%). These checks, and any counts of repeated searches, are from calculations in our DFT code, another code. The quickest 26 of 28 steps that were searched afresh in both codes had the same sort of outcome, though in one a search found only a part of the path. Their r²SCAN+rVV10 barriers and other energies differed by a mean 0.018 eV (under 2%), and by at most 0.05 eV but for two reaction energies (0.13 and 0.28 eV), whose searches probably found different products. The other 2 weren't compared. RPBE has no dispersion term, so can put a state that dispersion binds, as it does a large adsorbed molecule, far too high. The methods' agreement is therefore also counted without it. A value “on a cluster” is a hybrid's on the slab, corrected to the named method on a cluster that is cut from it, and so isn't independent of that hybrid's."], "members": [{"member": "HF", "r²SCAN+rVV10": 0.97, "HSE06-D3(BJ)": 1.23, "rev-vdW-DF2": 0.91, "RPBE": 1.66, "ωB97M-V on a cluster": 1.3}, {"member": "H₂O", "r²SCAN+rVV10": 1.22, "HSE06-D3(BJ)": 1.47, "rev-vdW-DF2": 1.18, "RPBE": 2.07, "ωB97M-V on a cluster": 1.59}], "agreement": {"margin": 0.03, "all methods but RPBE and ωB97M-V on a cluster": {"on_each_member's_sign": {"agree": 2, "disagree": 0}, "on_each_pair's_order": {"agree": 1, "disagree": 0}}, "all methods": {"on_each_member's_sign": {"agree": 2, "disagree": 0}, "on_each_pair's_order": {"agree": 1, "disagree": 0}}, "HSE06-D3(BJ) against r²SCAN+rVV10": {"on_each_member's_sign": {"agree": 2, "disagree": 0}, "on_each_pair's_order": {"agree": 1, "disagree": 0}, "mean_difference": 0.255, "mean_absolute_difference_as_percent_of_the_mean_size": 23.3, "mean_absolute_difference_in_changes_between_members_as_percent_of_their_mean_size": 4.0}, "rev-vdW-DF2 against r²SCAN+rVV10": {"on_each_member's_sign": {"agree": 2, "disagree": 0}, "on_each_pair's_order": {"agree": 1, "disagree": 0}, "mean_difference": -0.05, "mean_absolute_difference_as_percent_of_the_mean_size": 4.6, "mean_absolute_difference_in_changes_between_members_as_percent_of_their_mean_size": 8.0}, "RPBE against r²SCAN+rVV10": {"on_each_member's_sign": {"agree": 2, "disagree": 0}, "on_each_pair's_order": {"agree": 1, "disagree": 0}, "mean_difference": 0.77, "mean_absolute_difference_as_percent_of_the_mean_size": 70.3, "mean_absolute_difference_in_changes_between_members_as_percent_of_their_mean_size": 64.0}, "ωB97M-V on a cluster against r²SCAN+rVV10": {"on_each_member's_sign": {"agree": 2, "disagree": 0}, "on_each_pair's_order": {"agree": 1, "disagree": 0}, "mean_difference": 0.35, "mean_absolute_difference_as_percent_of_the_mean_size": 32.0, "mean_absolute_difference_in_changes_between_members_as_percent_of_their_mean_size": 16.0}}}, {"quantity": "the adsorption energy, in eV", "methods_and_checks": ["Plane-wave PAW DFT on slabs in VASP 6.6.1, with no zero-point terms. A learned potential proposed the structures, r²SCAN+rVV10 converged them, and any other method is a single point on those. Where 17 saddles from the same search were set against experiments, mostly for small molecules on silicon and metals, r²SCAN+rVV10's energy from the gas was off by 0.38 eV on average (70% of their mean size), and too low in 16. Against seven measured activation energies of eliminations from silanes, halodisilanes and germanes in the gas, r²SCAN+rVV10 with zero-point terms was off by 0.18 eV on average (8%), and missed our mark on the changes between like reactions (0.28 eV off, or about 100% of their mean size). On those molecules ωB97M-V (7%) and CCSD(T) (5%) met our marks. The highest step of one atom's removal didn't predict the measured activation energies of eight whole etches of Si and SiO₂, and missed our mark. Three of those, all by halogens or their atoms, had a stage for which no path to a stable product was found, and the other five were off by 0.8 eV on average (about 80%). These checks, and any counts of repeated searches, are from calculations in our DFT code, another code. The quickest 26 of 28 steps that were searched afresh in both codes had the same sort of outcome, though in one a search found only a part of the path. Their r²SCAN+rVV10 barriers and other energies differed by a mean 0.018 eV (under 2%), and by at most 0.05 eV but for two reaction energies (0.13 and 0.28 eV), whose searches probably found different products. The other 2 weren't compared. RPBE has no dispersion term, so can put a state that dispersion binds, as it does a large adsorbed molecule, far too high. The methods' agreement is therefore also counted without it. A value “on a cluster” is a hybrid's on the slab, corrected to the named method on a cluster that is cut from it, and so isn't independent of that hybrid's."], "members": [{"member": "HF", "r²SCAN+rVV10": -0.85, "HSE06-D3(BJ)": -0.72, "rev-vdW-DF2": -0.73, "RPBE": -0.01, "ωB97M-V on a cluster": -0.72}, {"member": "H₂O", "r²SCAN+rVV10": -0.68, "HSE06-D3(BJ)": -0.6, "rev-vdW-DF2": -0.58, "RPBE": 0.09, "ωB97M-V on a cluster": -0.62}], "agreement": {"margin": 0.03, "all methods but RPBE and ωB97M-V on a cluster": {"on_each_member's_sign": {"agree": 2, "disagree": 0}, "on_each_pair's_order": {"agree": 1, "disagree": 0}}, "all methods": {"on_each_member's_sign": {"agree": 0, "disagree": 1, "too_close_to_tell": 1}, "on_each_pair's_order": {"agree": 1, "disagree": 0}}, "HSE06-D3(BJ) against r²SCAN+rVV10": {"on_each_member's_sign": {"agree": 2, "disagree": 0}, "on_each_pair's_order": {"agree": 1, "disagree": 0}, "mean_difference": 0.105, "mean_absolute_difference_as_percent_of_the_mean_size": 13.7, "mean_absolute_difference_in_changes_between_members_as_percent_of_their_mean_size": 29.4}, "rev-vdW-DF2 against r²SCAN+rVV10": {"on_each_member's_sign": {"agree": 2, "disagree": 0}, "on_each_pair's_order": {"agree": 1, "disagree": 0}, "mean_difference": 0.11, "mean_absolute_difference_as_percent_of_the_mean_size": 14.4, "mean_absolute_difference_in_changes_between_members_as_percent_of_their_mean_size": 11.8}, "RPBE against r²SCAN+rVV10": {"on_each_member's_sign": {"agree": 0, "disagree": 1, "too_close_to_tell": 1}, "on_each_pair's_order": {"agree": 1, "disagree": 0}, "mean_difference": 0.805, "mean_absolute_difference_as_percent_of_the_mean_size": 105.2, "mean_absolute_difference_in_changes_between_members_as_percent_of_their_mean_size": 41.2}, "ωB97M-V on a cluster against r²SCAN+rVV10": {"on_each_member's_sign": {"agree": 2, "disagree": 0}, "on_each_pair's_order": {"agree": 1, "disagree": 0}, "mean_difference": 0.095, "mean_absolute_difference_as_percent_of_the_mean_size": 12.4, "mean_absolute_difference_in_changes_between_members_as_percent_of_their_mean_size": 41.2}}}, {"quantity": "the reaction energy, in eV", "methods_and_checks": ["Plane-wave PAW DFT on slabs in VASP 6.6.1, with no zero-point terms. A learned potential proposed the structures, r²SCAN+rVV10 converged them, and any other method is a single point on those. Where 17 saddles from the same search were set against experiments, mostly for small molecules on silicon and metals, r²SCAN+rVV10's energy from the gas was off by 0.38 eV on average (70% of their mean size), and too low in 16. Against seven measured activation energies of eliminations from silanes, halodisilanes and germanes in the gas, r²SCAN+rVV10 with zero-point terms was off by 0.18 eV on average (8%), and missed our mark on the changes between like reactions (0.28 eV off, or about 100% of their mean size). On those molecules ωB97M-V (7%) and CCSD(T) (5%) met our marks. The highest step of one atom's removal didn't predict the measured activation energies of eight whole etches of Si and SiO₂, and missed our mark. Three of those, all by halogens or their atoms, had a stage for which no path to a stable product was found, and the other five were off by 0.8 eV on average (about 80%). These checks, and any counts of repeated searches, are from calculations in our DFT code, another code. The quickest 26 of 28 steps that were searched afresh in both codes had the same sort of outcome, though in one a search found only a part of the path. Their r²SCAN+rVV10 barriers and other energies differed by a mean 0.018 eV (under 2%), and by at most 0.05 eV but for two reaction energies (0.13 and 0.28 eV), whose searches probably found different products. The other 2 weren't compared. RPBE has no dispersion term, so can put a state that dispersion binds, as it does a large adsorbed molecule, far too high. The methods' agreement is therefore also counted without it. A value “on a cluster” is a hybrid's on the slab, corrected to the named method on a cluster that is cut from it, and so isn't independent of that hybrid's."], "members": [{"member": "HF", "note": "It's to the lowest product found. The path's own is +0.36 eV in r²SCAN+rVV10. ", "r²SCAN+rVV10": 0.17, "HSE06-D3(BJ)": 0.37, "rev-vdW-DF2": 0.23, "RPBE": 0.54}, {"member": "H₂O", "note": "It's to the lowest product found. The path's own is +0.71 eV in r²SCAN+rVV10. ", "r²SCAN+rVV10": 0.62, "HSE06-D3(BJ)": 0.77, "rev-vdW-DF2": 0.65, "RPBE": 1.03}], "agreement": {"margin": 0.03, "all methods but RPBE": {"on_each_member's_sign": {"agree": 2, "disagree": 0}, "on_each_pair's_order": {"agree": 1, "disagree": 0}}, "all methods": {"on_each_member's_sign": {"agree": 2, "disagree": 0}, "on_each_pair's_order": {"agree": 1, "disagree": 0}}, "HSE06-D3(BJ) against r²SCAN+rVV10": {"on_each_member's_sign": {"agree": 2, "disagree": 0}, "on_each_pair's_order": {"agree": 1, "disagree": 0}, "mean_difference": 0.175, "mean_absolute_difference_as_percent_of_the_mean_size": 44.3, "mean_absolute_difference_in_changes_between_members_as_percent_of_their_mean_size": 11.1}, "rev-vdW-DF2 against r²SCAN+rVV10": {"on_each_member's_sign": {"agree": 2, "disagree": 0}, "on_each_pair's_order": {"agree": 1, "disagree": 0}, "mean_difference": 0.045, "mean_absolute_difference_as_percent_of_the_mean_size": 11.4, "mean_absolute_difference_in_changes_between_members_as_percent_of_their_mean_size": 6.7}, "RPBE against r²SCAN+rVV10": {"on_each_member's_sign": {"agree": 2, "disagree": 0}, "on_each_pair's_order": {"agree": 1, "disagree": 0}, "mean_difference": 0.39, "mean_absolute_difference_as_percent_of_the_mean_size": 98.7, "mean_absolute_difference_in_changes_between_members_as_percent_of_their_mean_size": 8.9}}}]}